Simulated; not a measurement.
{"formula": "VN", "space_group": "Fm-3m", "property": "the elastic constants, and the bulk, shear and Young's moduli", "method": {"name": "small strains, starting from the crystal as relaxed in PBE", "program": "our DFT code", "run_in": "PBE", "as_run": ["Our DFT code strained the relaxed crystal, in PBE."], "in_general": "The cell is strained slightly along each independent direction, its atoms are relaxed, and the elastic constants are read from the stresses, in the ground state's own method and magnetic order. The moduli are Hill's means for a dense polycrystal at 0 K. They say how a perfect crystal gives at first, and nothing of when it yields or breaks. Our DFT code, VASP or ABINIT gives the forces and stresses, and our own scripts fit the constants to them. Outside our DFT code they also relax the atoms, and they correct VASP's stress for its cutoff."}, "notes": ["Our DFT code strained the relaxed crystal, in PBE."], "structure": {"cell": {"a": 4.116}, "sites": [["V", "4a", 0, 0, 0], ["N", "4b", 0.5, 0.5, 0.5]], "relaxed_in": "PBE", "starting_structure": "a measured one from the Crystallography Open Database"}, "values": {"bulk_modulus_in_GPa": 317, "shear_modulus_in_GPa": 156, "Young's_modulus_in_GPa": 402}, "notes_on_the_results": {"notes": ["Elastic constants in GPa (atoms relaxed under strains of about 2%): C₁₁ = 607, C₁₂ = 172, C₄₄ = 124.", "A polycrystal, by Hill's mean: bulk modulus 317 GPa, shear modulus 156 GPa, Young's modulus 402 GPa, Poisson's ratio 0.29."]}, "run_times": {"this_calculation": ["Our DFT code, PBE relaxation in a fixed cell for the elastic constants, 2 runs (2 atoms, 28×28×28 k-mesh, 1 step): 9 to 26 s each on 16 vCPUs (Intel Xeon)."]}}